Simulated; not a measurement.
{"formula": "Sc4NBrCl4", "space_group": "C2/m", "property": "orbital make-up of the electronic states", "method": {"name": "r²SCAN, with Löwdin's projections of the states", "program": "our DFT code", "known_error": "In our tests on 61 crystals, our DFT code and VASP agreed within 0.05 eV on a centre and 1 point on a share nine times in ten, but another choice of orbitals often changes a share by 10 to 60% of itself, and typically moves a centre by 0.1 eV, or by 0.3 for an early metal's d and 0.7 for a metal's p."}, "notes": ["Our DFT code projects the states on free atoms' orbitals, made orthogonal by Löwdin's method, and our own script averages over energy, so counts and shares are approximate.", "A shell's centre is the mean energy of the middle 80% of its filled states, over all its element's atoms, and its marks are the means around their 10% and 90% points. Its count includes its share of the bonds, so a formally empty shell has one too.", "What a shell has below the lowest energy that is counted, as in the 2s bands of N, O and F, is left out, so its count can be short.", "Energies are from the Fermi level, and states are counted down to −12 eV. A shell may have gaps between its marks, so its centre is a mean and needn't be a level. Weight in a distant band can pull a mark far out, and the centre too.", "Densities of states are of both spins, and are converged to about 5%, except beside narrow peaks and in dips. Those at the Fermi level are averaged over about 0.1 eV, so beside a steep edge they take in its tail.", "The rest of the states lies in shells that aren't named, such as most elements' outer s, or in no orbital, as between the atoms. Most metals' empty p shells aren't projected on, so their neighbours' counts and shares take in part of that weight.", "The d shell of Sc is wide enough to take in part of the neighbours' states, so its weight in the filled states and at the Fermi level can be too high.", "These states are calculated without spin–orbit coupling, which would split Br 4p."], "caution": "The crystal's structure or ground state is in some doubt; see the notes after the results.", "values": {"filled_shells": {"Sc 3d": {"electrons_per_atom": 1.8, "centre_eV": -3.02, "lower_mark_eV": -6.9, "upper_mark_eV": -0.3}, "N 2p": {"electrons_per_atom": 4.2, "centre_eV": -4.88, "lower_mark_eV": -5.7, "upper_mark_eV": -4.6}, "Br 4p": {"electrons_per_atom": 5.5, "centre_eV": -5.34, "lower_mark_eV": -7.0, "upper_mark_eV": -4.3}, "Cl 3p": {"electrons_per_atom": 5.4, "centre_eV": -6.43, "lower_mark_eV": -7.6, "upper_mark_eV": -5.4}}, "states_at_the_fermi_level_per_eV_per_atom": 0.067, "mean_states_per_eV_per_atom_in_ranges_from_the_fermi_level": {"−1.5 to 0 eV": 0.27, "−0.3 to 0 eV": 0.26, "0 to 0.3 eV": 0.15, "0 to 1.5 eV": 0.49}, "shares_at_the_fermi_level_percent": {"Sc 3d": 91, "Cl 3p": 3, "Br 4p": 1, "N 2p": 1, "the rest": 4}, "states_at_the_fermi_level_per_eV_per_atom_of_its_element": {"Sc 3d": 0.15, "N 2p": 0.005, "Br 4p": 0.007, "Cl 3p": 0.005}}, "structure": {"cell": {"a": 15.857, "b": 3.482, "c": 7.466, "beta": 103.8}, "sites": [["Sc", "4i", 0.1392, 0, 0.0726], ["Sc", "4i", 0.5001, 0, 0.1944], ["N", "2a", 0, 0, 0], ["Br", "2c", 0, 0, 0.5], ["Cl", "4i", 0.331, 0, 0.1606], ["Cl", "4i", 0.3348, 0, 0.672]], "relaxed_in": "r²SCAN", "starting_structure": "a calculated one from the Open Quantum Materials Database"}, "ground_state": {"method": "r²SCAN", "program": "our DFT code", "energy_above_hull_meV_per_atom": 30, "magnetic_order": "none"}, "notes_on_the_results": {"notes": ["Within 1.5 eV of the Fermi level the density of states, per eV and atom and averaged over about 0.1 eV, is highest (1.03) at +1.25 eV. Unaveraged, it is under 0.002, as in a gap or a very light band, from about −3.77 to −1.27 eV.", "The remaining notes are on the crystal's structure and ground state.", "The ground state's bands, in r²SCAN, touch or overlap only slightly, and that functional can close a real gap."]}, "run_times": {"this_property": ["Our DFT code, r²SCAN single point with density of states (10 atoms, 324 k-points, 3,249-point k-mesh for the density of states): 1.8 min on 16 vCPUs (Intel Xeon)."]}}